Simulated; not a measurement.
{"property": "XPS core-level shifts at a defect", "host": "anatase TiO₂", "formula": "TiO2", "space_group": "I4_1/amd", "defect": "Ni on a site of Ti", "symbol": "Ni_Ti(0)", "charge": 0, "series": ["Core-level shifts of the host's atoms around a guest on a site of Ti in anatase TiO₂"], "method": "Every value is calculated by DFT, and not measured, in the plane-wave PAW program VASP 6.6.1. The cell has 162 sites, on a lattice from r²SCAN in our DFT code, with one mean-value k-point, a cutoff of 410 eV, a finer grid for the density than usual and the PAW files Ni, O and Ti_sv. The start is the lowest state of this charge in an earlier search of many sites, shapes and spins, in r²SCAN and HSE06. Its relaxation is in the meta-GGA r²SCAN, as a closed shell. That state's bonds, charges and core levels are used to choose at most three atoms, within 5.5 Å of the defect. On that structure, r²SCAN, the screened hybrid HSE06 and the GGA PBEsol give each one's binding energy as the difference of two total energies (ΔSCF), without and with a whole core hole. Its electron leaves the cell, the valence electrons relax, and the atoms and the other core electrons are held. The hole has no spin, and there is no spin–orbit coupling. Such an energy holds a constant of the PAW file, so only its shift is given, from a reference in the same supercell. Our own code aligns each cell with the perfect one by its far atoms' core levels, and takes out the potential of a charged defect's images, as Kumagai and Oba's point charges (Phys. Rev. B 89, 195205) in the crystal's calculated static permittivity. Bader charges are from critic2, with the smooth valence density summed in the whole density's basins, so they can differ from all-electron ones. The warm-ups start from neutral atoms' density, which in a charged cell draws a harmless warning from VASP's mixer (BRMIX).", "definitions": "A positive shift is to a higher binding energy. It's that between two peaks of one sample, with one Fermi level, in the limit of few defects. A defect that moves the Fermi level also moves all the peaks together, which isn't counted. A charged defect's own potential is counted, with no screening by free carriers or by a nearby defect of the other sign. The initial-state part is from the Kohn–Sham core level in the ground state, and the screening part is the rest, which is negative where the electrons screen the hole better than at the reference. The final state is the one that an SCF with a closed shell reached, and there are no satellites, widths or intensities. Few atoms lie beside a dilute defect, so a shift doesn't show that its peak could be seen. A small v is a vacancy.", "lab_check": "This method missed its lab check, whose mark was a mean miss of 25%. On 36 shifts of a host's atom with one or two known bonds changed, r²SCAN's mean miss was 0.63 eV, or 56% of the measured shifts' mean size (59% in HSE06 and 52% in PBEsol). Of the 34 that were measured at 0.3 eV or more, it gave 33 the right sign and 1 almost no shift, but it gave the smaller shift of Si–H in silicon the wrong sign. All are lines of O, C, Si, Ge or As, so no metal's line was checked, and none was measured at a lone defect in a bulk crystal. They are of the same bond at a surface, at an interface or in a film, where its strain, screening and charge differ. Our shift was too large in 13 of the 14 where our defect was charged (mostly O–H), and too small in 15 of the 22 where it was neutral. On 6 shifts between two forms of a guest, mostly in heavily doped or implanted samples, r²SCAN's mean miss was 2.55 eV (89%), with every sign right. Most of that miss is from two shifts in SiO₂ between forms of opposite charge, which it made about 2.5 times too large.", "known_error": "In our tests in r²SCAN, a cell about twice as large moved 35 shifts at 16 charged defects by a mean 0.02 eV (1.5% of their mean size) and at most 0.08, and 12 shifts at 6 neutral ones by a mean 0.04 eV (6%) and at most 0.15, at a deep defect in silicon. A cutoff of 600 eV with harder PAW files for the light elements moved 20 shifts by a mean 0.01 eV (0.7%). Like atoms' core levels in the perfect cells differ by up to 0.04 eV, and mostly by under 0.01, so a shift of under 0.1 eV means little. Searching 47 defects again, with three times the random moves, found a state that was over 0.1 eV lower at 5 of their 154 stable charges (3%), all in oxides.", "notes": ["In the search for starts, the same atoms had a lower state as another defect, so this one is metastable.", "Ni's own line isn't given, as this defect is the reference for Ni's other forms in this crystal."], "lines": [{"line": "O 1s", "atom": "O3", "which": "the O whose bonds the defect changes most, or one of several such, which is on or near a site of its own, 1.9 Å from the nearest part of the defect", "neighbours_in_r²SCAN": "1 Ni at 1.87 Å and 2 Ti at 1.94 Å", "Bader_charge_in_r²SCAN_e": -1.03, "against": "the line of O in the perfect crystal", "shift_eV": {"r²SCAN": 0.09, "HSE06": 0.08, "PBEsol": 0.12}, "agreement_between_methods": "The three methods don't settle the sign, as at least one is within 0.1 eV of zero. They span 0.04 eV.", "parts_in_r²SCAN_eV": {"initial_state": 0.43, "screening": -0.34}, "alignment_and_images_included_in_r²SCAN_eV": -0.04, "reference_sites_in_r²SCAN": [{"neighbours": "3 Ti at 1.93 to 1.99 Å", "Bader_charge_e": -1.17}]}, {"line": "Ti 2p", "atom": "Ti9", "which": "of the Ti at and around the defect, the one with the largest initial-state shift, which is on or near a site of its own, 3.0 Å from the nearest part of the defect", "neighbours_in_r²SCAN": "6 O at 1.91 to 2.01 Å", "Bader_charge_in_r²SCAN_e": 2.34, "against": "the line of Ti in the perfect crystal", "shift_eV": {"r²SCAN": -0.08, "HSE06": -0.06, "PBEsol": -0.1}, "agreement_between_methods": "The three methods agree that it's within 0.1 eV of zero. They span 0.04 eV.", "parts_in_r²SCAN_eV": {"initial_state": -0.02, "screening": -0.06}, "alignment_and_images_included_in_r²SCAN_eV": -0.04, "reference_sites_in_r²SCAN": [{"neighbours": "6 O at 1.93 to 1.99 Å", "Bader_charge_e": 2.34}]}], "structure_in_r²SCAN": {"shape": "One Ni lies on a 6-fold site of Ti, with 6 O at 1.87 to 1.89 Å.", "largest_force_eV_per_Å": 0.02, "nearest_and_most_shifted_atoms": {"columns": "atom, x, y and z (Å from the defect's middle), Bader charge (e), and initial-state shift (eV; O 1s and Ti 2p) from its own site in the perfect crystal, or for one of the defect's own atoms from its reference", "rows": ["Ni1 0.000 0.000 0.000 +1.53 –", "O2 0.000 0.001 -1.866 -1.02 +0.43", "O3 0.000 0.000 1.866 -1.03 +0.43", "O4 -1.852 0.002 0.342 -1.04 +0.29", "O5 -0.002 1.853 -0.343 -1.04 +0.29", "O6 1.855 0.002 0.341 -1.04 +0.29", "O7 -0.001 -1.855 -0.343 -1.04 +0.29", "Ti8 1.881 0.000 2.339 +2.34 -0.02", "Ti9 0.000 -1.881 -2.340 +2.34 -0.02", "Ti10 -1.880 0.004 2.343 +2.34 -0.02", "Ti11 -0.004 1.881 -2.343 +2.34 -0.02", "Ti12 -3.746 -0.001 -0.044 +2.34 +0.01", "Ti13 0.002 3.749 0.044 +2.34 +0.01", "Ti14 0.000 -3.753 0.040 +2.34 +0.01", "Ti15 3.753 0.000 -0.041 +2.34 +0.01", "O16 1.881 -1.888 2.789 -1.17 -0.02", "O17 3.747 -0.005 1.944 -1.17 +0.08", "O18 0.005 -3.746 -1.945 -1.17 +0.07"]}, "primitive_cell_Å": ["-3.7775 0.0000 0.0000", "0.0000 -3.7775 0.0000", "1.8888 1.8888 4.7904"], "supercell_matrix": [[2, -1, 2], [1, -2, -2], [4, 1, 1]], "nearest_image_Å": 12.8}, "run_times": ["r²SCAN relaxation in VASP, with core levels and a triplet's single point (162 atoms): 1,130 s on 16 vCPUs (AMD EPYC).", "r²SCAN relaxation of the perfect cell in VASP, with core levels (162 atoms): 379 s on 16 vCPUs (AMD EPYC).", "r²SCAN single point in VASP, and its Bader charges in critic2, 2 runs (162 atoms): 348 to 631 s each on 16 vCPUs (AMD EPYC).", "r²SCAN single points without a core hole and with each, in VASP, from a semilocal warm-up, 3 runs (162 atoms): 546 to 2,445 s each on 16 vCPUs (AMD EPYC, Intel Xeon).", "HSE06 single point without a core hole, in VASP, from a semilocal warm-up, 2 runs (162 atoms): 2,339 to 2,864 s each on 16 vCPUs (AMD EPYC, Intel Xeon).", "HSE06 single point with a core hole, in VASP, from a semilocal warm-up, 4 runs (162 atoms): 2,832 to 4,547 s each on 16 vCPUs (AMD EPYC, Intel Xeon).", "PBEsol single points without a core hole and with each, in VASP, from a semilocal warm-up, 3 runs (162 atoms): 347 to 1,297 s each on 16 vCPUs (AMD EPYC, Intel Xeon).", "PBEsol single point without a core hole, in VASP, from a semilocal warm-up (162 atoms): 255 s on 16 vCPUs (AMD EPYC)."]}